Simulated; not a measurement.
{"series": "the reactions of one O vacancy (at O156, a vacancy of O) in a stack of Al₂O₃ on 4H-SiC(0001), by the reagent", "what_changes": "the reagent", "about": "These values are gathered from the members' own records, and the series may have further members that aren't given here. A pair of members is compared in the methods that have both. The methods disagree on it if two put it in opposite orders, each by more than any stated margin, and it's otherwise too close to tell if one is within that margin. Signs are counted likewise. A percentage is null where the mean size is within the margin. Agreement between methods doesn't show that they're right.", "quantities": [{"quantity": "the barrier from the start, in eV", "methods_and_checks": [{"for": ["H that leaves", "a proton that strips its H"], "about": "Plane-wave PAW DFT, with waves that fade out about a cutoff of 510 eV and end at 561, the one k-point (¼, ¼, ¼) and 0.01 eV of Gaussian smearing. A learned potential proposed each route, and r²SCAN and HSE06 each relaxed its ends and its elastic band, unless a member's note says otherwise. The other hybrids are single points on HSE06's path, and the other functionals on r²SCAN's. Each member has its own lowest route, so the partner atoms can differ, as well as what the series changes. A route has a start and an end. Each is this route's own local minimum, with the reactants or the products side by side, and their lowest form can lie well under it. Against 10 measured activation energies of H₂'s reaction with dangling bonds and of the H's loss, with zero-point terms, HSE06 was 0.35 eV off on average (16% of their size). That missed our marks, but beat predicting no change between like cases. The others' mean misses were: HISS 0.36 eV (17%), r²SCAN 0.39 eV (18%). At the Si and Ge of a channel, its barriers counted from H₂ in the gas were on average 0.33 eV too low (21%), and its energies to free an H atom 0.48 eV too high (18%). Some of the measured barriers count from H₂ dissolved in the oxide, which could move that first error by 0.1 eV (6%) either way. Those are all in Si, SiGe, SiC or SiO₂, and no other material's, passivant's or step's energy was checked. On Al₂O₃ on 4H-SiC(0001): The disorder of so small a cell leaves a built-in field of about 0.9 V/nm in the film, in HSE06, which shifts its levels with depth."}, {"for": ["H₂"], "about": "Plane-wave PAW DFT, with waves that fade out about a cutoff of 510 eV and end at 561, the one k-point (¼, ¼, ¼) and 0.01 eV of Gaussian smearing. A learned potential proposed each route, and r²SCAN and HSE06 each relaxed its ends and its elastic band, unless a member's note says otherwise. The other hybrids are single points on HSE06's path, and the other functionals on r²SCAN's. Each member has its own lowest route, so the partner atoms can differ, as well as what the series changes. A route has a start and an end. Each is this route's own local minimum, with the reactants or the products side by side, and their lowest form can lie well under it. A site alone was relaxed once from the clean stack's structure, with no search for lower forms. Against 10 measured activation energies of H₂'s reaction with dangling bonds and of the H's loss, with zero-point terms, HSE06 was 0.35 eV off on average (16% of their size). That missed our marks, but beat predicting no change between like cases. The others' mean misses were: HISS 0.36 eV (17%), r²SCAN 0.39 eV (18%). At the Si and Ge of a channel, its barriers counted from H₂ in the gas were on average 0.33 eV too low (21%), and its energies to free an H atom 0.48 eV too high (18%). Some of the measured barriers count from H₂ dissolved in the oxide, which could move that first error by 0.1 eV (6%) either way. Those are all in Si, SiGe, SiC or SiO₂, and no other material's, passivant's or step's energy was checked. On Al₂O₃ on 4H-SiC(0001): The disorder of so small a cell leaves a built-in field of about 0.9 V/nm in the film, in HSE06, which shifts its levels with depth."}], "members": [{"member": "H that leaves", "note": "The step is H in the O vacancy → the vacancy + H on a nearby anion, in a cell of charge +1. In r²SCAN another route's end, with the products placed otherwise, lies 0.44 eV under this one's, so the barrier from there is that much higher.", "HSE06": 2.58, "HISS": 2.88, "r²SCAN": 2.59}, {"member": "H₂", "note": "The step is the O vacancy + H₂ → 2 H on its cations. The two paths differ in whether Al197–O211, O211–Al253 and Al234–O242 change, so some of the functionals' spread may come from that.", "HSE06": 0.98, "HISS": 1.01, "r²SCAN": 1.0, "r²SCAN+rVV10": 1.02, "RPBE": 1.11}, {"member": "a proton that strips its H", "note": "The step is H in the O vacancy + H on a nearby anion → the vacancy + H₂, in a cell of charge +2.", "HSE06": 0.83, "HISS": 0.92, "r²SCAN": 0.71}], "agreement": {"margin": 0.05, "all methods": {"on_each_member's_sign": {"agree": 3, "disagree": 0}, "on_each_pair's_order": {"agree": 3, "disagree": 0}}, "HISS against HSE06": {"on_each_member's_sign": {"agree": 3, "disagree": 0}, "on_each_pair's_order": {"agree": 3, "disagree": 0}, "mean_difference": 0.14, "mean_absolute_difference_as_percent_of_the_mean_size": 9.6, "mean_absolute_difference_in_changes_between_members_as_percent_of_their_mean_size": 15.4}, "r²SCAN against HSE06": {"on_each_member's_sign": {"agree": 3, "disagree": 0}, "on_each_pair's_order": {"agree": 3, "disagree": 0}, "mean_difference": -0.03, "mean_absolute_difference_as_percent_of_the_mean_size": 3.4, "mean_absolute_difference_in_changes_between_members_as_percent_of_their_mean_size": 8.0}}}, {"quantity": "the reverse barrier, in eV", "methods_and_checks": [{"for": ["H that leaves", "a proton that strips its H"], "about": "Plane-wave PAW DFT, with waves that fade out about a cutoff of 510 eV and end at 561, the one k-point (¼, ¼, ¼) and 0.01 eV of Gaussian smearing. A learned potential proposed each route, and r²SCAN and HSE06 each relaxed its ends and its elastic band, unless a member's note says otherwise. The other hybrids are single points on HSE06's path, and the other functionals on r²SCAN's. Each member has its own lowest route, so the partner atoms can differ, as well as what the series changes. A route has a start and an end. Each is this route's own local minimum, with the reactants or the products side by side, and their lowest form can lie well under it. Against 10 measured activation energies of H₂'s reaction with dangling bonds and of the H's loss, with zero-point terms, HSE06 was 0.35 eV off on average (16% of their size). That missed our marks, but beat predicting no change between like cases. The others' mean misses were: HISS 0.36 eV (17%), r²SCAN 0.39 eV (18%). At the Si and Ge of a channel, its barriers counted from H₂ in the gas were on average 0.33 eV too low (21%), and its energies to free an H atom 0.48 eV too high (18%). Some of the measured barriers count from H₂ dissolved in the oxide, which could move that first error by 0.1 eV (6%) either way. Those are all in Si, SiGe, SiC or SiO₂, and no other material's, passivant's or step's energy was checked. On Al₂O₃ on 4H-SiC(0001): The disorder of so small a cell leaves a built-in field of about 0.9 V/nm in the film, in HSE06, which shifts its levels with depth."}, {"for": ["H₂"], "about": "Plane-wave PAW DFT, with waves that fade out about a cutoff of 510 eV and end at 561, the one k-point (¼, ¼, ¼) and 0.01 eV of Gaussian smearing. A learned potential proposed each route, and r²SCAN and HSE06 each relaxed its ends and its elastic band, unless a member's note says otherwise. The other hybrids are single points on HSE06's path, and the other functionals on r²SCAN's. Each member has its own lowest route, so the partner atoms can differ, as well as what the series changes. A route has a start and an end. Each is this route's own local minimum, with the reactants or the products side by side, and their lowest form can lie well under it. A site alone was relaxed once from the clean stack's structure, with no search for lower forms. Against 10 measured activation energies of H₂'s reaction with dangling bonds and of the H's loss, with zero-point terms, HSE06 was 0.35 eV off on average (16% of their size). That missed our marks, but beat predicting no change between like cases. The others' mean misses were: HISS 0.36 eV (17%), r²SCAN 0.39 eV (18%). At the Si and Ge of a channel, its barriers counted from H₂ in the gas were on average 0.33 eV too low (21%), and its energies to free an H atom 0.48 eV too high (18%). Some of the measured barriers count from H₂ dissolved in the oxide, which could move that first error by 0.1 eV (6%) either way. Those are all in Si, SiGe, SiC or SiO₂, and no other material's, passivant's or step's energy was checked. On Al₂O₃ on 4H-SiC(0001): The disorder of so small a cell leaves a built-in field of about 0.9 V/nm in the film, in HSE06, which shifts its levels with depth."}], "members": [{"member": "H that leaves", "note": "The step is H in the O vacancy → the vacancy + H on a nearby anion, in a cell of charge +1. In r²SCAN another route's end, with the products placed otherwise, lies 0.44 eV under this one's, so the barrier from there is that much higher.", "HSE06": 0.16, "HISS": 0.18, "r²SCAN": 0.1}, {"member": "H₂", "note": "The step is the O vacancy + H₂ → 2 H on its cations. The two paths differ in whether Al197–O211, O211–Al253 and Al234–O242 change, so some of the functionals' spread may come from that.", "HSE06": 1.49, "HISS": 1.73, "r²SCAN": 1.41, "r²SCAN+rVV10": 1.38, "RPBE": 1.33}, {"member": "a proton that strips its H", "note": "The step is H in the O vacancy + H on a nearby anion → the vacancy + H₂, in a cell of charge +2.", "HSE06": 0.36, "HISS": 0.47, "r²SCAN": 0.3}], "agreement": {"margin": 0.05, "all methods": {"on_each_member's_sign": {"agree": 3, "disagree": 0}, "on_each_pair's_order": {"agree": 3, "disagree": 0}}, "HISS against HSE06": {"on_each_member's_sign": {"agree": 3, "disagree": 0}, "on_each_pair's_order": {"agree": 3, "disagree": 0}, "mean_difference": 0.123, "mean_absolute_difference_as_percent_of_the_mean_size": 18.4, "mean_absolute_difference_in_changes_between_members_as_percent_of_their_mean_size": 16.5}, "r²SCAN against HSE06": {"on_each_member's_sign": {"agree": 3, "disagree": 0}, "on_each_pair's_order": {"agree": 3, "disagree": 0}, "mean_difference": -0.0667, "mean_absolute_difference_as_percent_of_the_mean_size": 10.0, "mean_absolute_difference_in_changes_between_members_as_percent_of_their_mean_size": 1.5}}}, {"quantity": "the reaction energy, in eV", "methods_and_checks": [{"for": ["H that leaves", "a proton that strips its H"], "about": "Plane-wave PAW DFT, with waves that fade out about a cutoff of 510 eV and end at 561, the one k-point (¼, ¼, ¼) and 0.01 eV of Gaussian smearing. A learned potential proposed each route, and r²SCAN and HSE06 each relaxed its ends and its elastic band, unless a member's note says otherwise. The other hybrids are single points on HSE06's path, and the other functionals on r²SCAN's. Each member has its own lowest route, so the partner atoms can differ, as well as what the series changes. A route has a start and an end. Each is this route's own local minimum, with the reactants or the products side by side, and their lowest form can lie well under it. Against 10 measured activation energies of H₂'s reaction with dangling bonds and of the H's loss, with zero-point terms, HSE06 was 0.35 eV off on average (16% of their size). That missed our marks, but beat predicting no change between like cases. The others' mean misses were: HISS 0.36 eV (17%), r²SCAN 0.39 eV (18%). At the Si and Ge of a channel, its barriers counted from H₂ in the gas were on average 0.33 eV too low (21%), and its energies to free an H atom 0.48 eV too high (18%). Some of the measured barriers count from H₂ dissolved in the oxide, which could move that first error by 0.1 eV (6%) either way. Those are all in Si, SiGe, SiC or SiO₂, and no other material's, passivant's or step's energy was checked. On Al₂O₃ on 4H-SiC(0001): The disorder of so small a cell leaves a built-in field of about 0.9 V/nm in the film, in HSE06, which shifts its levels with depth."}, {"for": ["H₂"], "about": "Plane-wave PAW DFT, with waves that fade out about a cutoff of 510 eV and end at 561, the one k-point (¼, ¼, ¼) and 0.01 eV of Gaussian smearing. A learned potential proposed each route, and r²SCAN and HSE06 each relaxed its ends and its elastic band, unless a member's note says otherwise. The other hybrids are single points on HSE06's path, and the other functionals on r²SCAN's. Each member has its own lowest route, so the partner atoms can differ, as well as what the series changes. A route has a start and an end. Each is this route's own local minimum, with the reactants or the products side by side, and their lowest form can lie well under it. A site alone was relaxed once from the clean stack's structure, with no search for lower forms. Against 10 measured activation energies of H₂'s reaction with dangling bonds and of the H's loss, with zero-point terms, HSE06 was 0.35 eV off on average (16% of their size). That missed our marks, but beat predicting no change between like cases. The others' mean misses were: HISS 0.36 eV (17%), r²SCAN 0.39 eV (18%). At the Si and Ge of a channel, its barriers counted from H₂ in the gas were on average 0.33 eV too low (21%), and its energies to free an H atom 0.48 eV too high (18%). Some of the measured barriers count from H₂ dissolved in the oxide, which could move that first error by 0.1 eV (6%) either way. Those are all in Si, SiGe, SiC or SiO₂, and no other material's, passivant's or step's energy was checked. On Al₂O₃ on 4H-SiC(0001): The disorder of so small a cell leaves a built-in field of about 0.9 V/nm in the film, in HSE06, which shifts its levels with depth."}], "members": [{"member": "H that leaves", "note": "The step is H in the O vacancy → the vacancy + H on a nearby anion, in a cell of charge +1. In r²SCAN another route's end, with the products placed otherwise, lies 0.44 eV under this one's, so the barrier from there is that much higher.", "HSE06": 2.41, "HISS": 2.7, "r²SCAN": 2.49}, {"member": "H₂", "note": "The step is the O vacancy + H₂ → 2 H on its cations. The two paths differ in whether Al197–O211, O211–Al253 and Al234–O242 change, so some of the functionals' spread may come from that.", "HSE06": -0.51, "HISS": -0.72, "r²SCAN": -0.41, "r²SCAN+rVV10": -0.36, "RPBE": -0.21}, {"member": "a proton that strips its H", "note": "The step is H in the O vacancy + H on a nearby anion → the vacancy + H₂, in a cell of charge +2.", "HSE06": 0.47, "HISS": 0.45, "r²SCAN": 0.41}], "agreement": {"margin": 0.05, "all methods": {"on_each_member's_sign": {"agree": 3, "disagree": 0}, "on_each_pair's_order": {"agree": 3, "disagree": 0}}, "HISS against HSE06": {"on_each_member's_sign": {"agree": 3, "disagree": 0}, "on_each_pair's_order": {"agree": 3, "disagree": 0}, "mean_difference": 0.02, "mean_absolute_difference_as_percent_of_the_mean_size": 15.3, "mean_absolute_difference_in_changes_between_members_as_percent_of_their_mean_size": 17.1}, "r²SCAN against HSE06": {"on_each_member's_sign": {"agree": 3, "disagree": 0}, "on_each_pair's_order": {"agree": 3, "disagree": 0}, "mean_difference": 0.04, "mean_absolute_difference_as_percent_of_the_mean_size": 7.1, "mean_absolute_difference_in_changes_between_members_as_percent_of_their_mean_size": 5.5}}}]}